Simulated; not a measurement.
{"material": "amorphous ErPrO₃ on AlGaAs₂", "family": "amorphous insulators on silicon, germanium and other cubic channels", "design": {"channel": "AlGaAs2", "host": "Pr", "guest": "Er", "share": 0.5, "nitrogen": 0}, "what": "one cell of amorphous ErPrO₃", "formula": "Er19Pr19O57", "method": "Quenched from the melt with the learned potential PET-MAD, which also gave the vibrations, and relaxed with its cell in r²SCAN (our DFT code). The gap with vibrations is from one snapshot, so its difference from the gap at rest is noisy. A gap is at Γ. It passes over one filled level for every 20 anions, and up to as many empty ones that are spread over fewer than ten atoms. The optical permittivity is from r²SCAN in VASP.", "check_against_measurements": {"summary": "This method failed its check, against internal photoemission from one group on 12 channels and photoemission from seven groups on silicon. Between channels, a change in the insulator's conduction edge over the channel's valence edge was 0.68 eV off (root mean square), where 0.5 was allowed and predicting no change gives 0.70. A change of insulator was 0.69 eV off for electrons, against 0.64, and 0.87 for holes, against 0.92. Without silica, both were about twice as far off as predicting no change. Against internal photoemission, the conduction edges of insulators other than silica lay 0.5 eV too low on silicon, on average, and 0.5 eV too high on germanium. Barriers for holes were 0.7 eV too high on average, and Al₂O₃'s and HfO₂'s on silicon 0.9 to 2.3 eV too high. Nine of the alloy channels weren't compared, SiGe among them. The channel's gap, which the barrier for electrons subtracts, is unchecked, as are the density, the permittivity and the bonds.", "properties": {}}, "known_limit": "Where our DFT code holds a lanthanide's 4f shell in the core, it uses pslibrary's PAW files with an added f projector. That projector was set by agreement with VASP, so a repeat in VASP isn't wholly independent.", "caveats": ["The learned potential treated Er as Y. DFT has Er with its 4f shell in the core, so the edges leave out any 4f levels.", "The learned potential treated Pr as La. DFT has Pr with its 4f shell in the core, so the edges leave out any 4f levels.", "By our own rule, a cell is partly crystallised if its cations' strongest Bragg peak is over half a perfect crystal's. Glassy ones have 0.15 to 0.4 of it, and some lie between.", "The hybrid's gaps of these glasses can miss those of real films by about 2 eV either way. Silica's is 9.9 eV against a measured 8.9 (Afanas'ev and Stesmans, 2000)."], "quench_ps": 13.8, "partly_crystallised": false, "density_g_cm3": 7.219, "optical_permittivity_zz": 3.949, "gap_ev": {"r2scan": 3.743, "hse06": 4.701, "dielectric_dependent_pbe0": 5.463, "dielectric_dependent_pbe0_with_vibrations": 5.282}, "cations": {"Er": {"anions_around": 5.895, "median_bond_angstrom": 2.238}, "Pr": {"anions_around": 6.053, "median_bond_angstrom": 2.415}}, "largest_force_left_ev_angstrom": 0.039, "structure_from_learned_potential": {"lattice_angstrom": [[11.796, 0.0, 0.0], [0.0, 11.796, 0.0], [0.0, 0.0, 11.796]], "sites_fractional": [["O", 0.2547, 0.1981, 0.4055], ["Er", 0.6678, 0.8618, 0.9823], ["O", 0.6679, 0.8253, 0.65], ["O", 0.193, 0.3989, 0.6815], ["Er", 0.6473, 0.6661, 0.7728], ["O", 0.4023, 0.6995, 0.2749], ["O", 0.4876, 0.2154, 0.3154], ["O", 0.8373, 0.8713, 0.4345], ["O", 0.3099, 0.9465, 0.2843], ["O", 0.706, 0.1801, 0.0628], ["O", 0.5318, 0.7739, 0.8792], ["O", 0.4611, 0.2613, 0.8833], ["O", 0.8984, 0.6698, 0.2201], ["Pr", 0.8783, 0.0912, 0.0164], ["Er", 0.2774, 0.7876, 0.4096], ["Er", 0.393, 0.0578, 0.4115], ["O", 0.8398, 0.0244, 0.6177], ["Pr", 0.14, 0.2291, 0.5898], ["O", 0.948, 0.2783, 0.5603], ["O", 0.3031, 0.869, 0.7964], ["Pr", 0.3419, 0.6831, 0.8613], ["Er", 0.8195, 0.197, 0.6895], ["Er", 0.9981, 0.9286, 0.5156], ["Pr", 0.5451, 0.5902, 0.0454], ["O", 0.5774, 0.5111, 0.2083], ["Pr", 0.9548, 0.7436, 0.9832], ["O", 0.7606, 0.069, 0.296], ["O", 0.6819, 0.4428, 0.4185], ["O", 0.407, 0.6868, 0.5125], ["O", 0.7402, 0.0075, 0.8876], ["Pr", 0.866, 0.4154, 0.893], ["Er", 0.3843, 0.9458, 0.9493], ["O", 0.4837, 0.0188, 0.8117], ["Pr", 0.049, 0.3645, 0.1498], ["O", 0.2572, 0.1626, 0.7544], ["O", 0.9278, 0.796, 0.6456], ["Pr", 0.0375, 0.6116, 0.3452], ["Pr", 0.159, 0.0742, 0.2289], ["O", 0.7062, 0.5748, 0.6258], ["O", 0.4215, 0.4425, 0.4158], ["O", 0.5323, 0.9987, 0.064], ["O", 0.0367, 0.0578, 0.3829], ["Pr", 0.3471, 0.5103, 0.6026], ["Pr", 0.6906, 0.0145, 0.4868], ["O", 0.8394, 0.8865, 0.0759], ["O", 0.1548, 0.7361, 0.2638], ["Pr", 0.2737, 0.2469, 0.9518], ["Er", 0.8225, 0.4351, 0.5438], ["Pr", 0.8966, 0.1991, 0.3672], ["O", 0.1429, 0.6507, 0.9694], ["O", 0.9241, 0.3995, 0.3246], ["Pr", 0.4551, 0.8753, 0.6542], ["O", 0.5482, 0.9703, 0.3257], ["Er", 0.0426, 0.6597, 0.6441], ["Pr", 0.7743, 0.5059, 0.2429], ["O", 0.1071, 0.361, 0.9571], ["Er", 0.3214, 0.3338, 0.2988], ["O", 0.6911, 0.6842, 0.3699], ["Er", 0.5651, 0.3115, 0.4599], ["Er", 0.7779, 0.7171, 0.5315], ["O", 0.3246, 0.9259, 0.5248], ["O", 0.5051, 0.0667, 0.5617], ["Er", 0.1426, 0.499, 0.8416], ["O", 0.7811, 0.3783, 0.7154], ["Er", 0.4401, 0.1687, 0.7073], ["Pr", 0.5868, 0.3971, 0.7714], ["Er", 0.8284, 0.9019, 0.7576], ["Er", 0.4618, 0.8559, 0.2005], ["Er", 0.6032, 0.1312, 0.9135], ["O", 0.9279, 0.5863, 0.5152], ["O", 0.9834, 0.9052, 0.8784], ["O", 0.109, 0.7562, 0.494], ["O", 0.2158, 0.6283, 0.7172], ["Er", 0.6084, 0.1126, 0.2078], ["O", 0.3657, 0.5294, 0.9941], ["O", 0.8843, 0.4514, 0.0811], ["Pr", 0.7793, 0.8279, 0.2543], ["O", 0.0793, 0.046, 0.6349], ["O", 0.895, 0.2141, 0.8639], ["O", 0.3635, 0.79, 0.0492], ["O", 0.2369, 0.0539, 0.9845], ["Er", 0.5239, 0.5975, 0.3741], ["O", 0.9939, 0.1748, 0.1706], ["O", 0.6187, 0.7667, 0.134], ["O", 0.7253, 0.2134, 0.498], ["O", 0.7826, 0.7548, 0.8764], ["Pr", 0.2557, 0.6328, 0.1374], ["O", 0.6381, 0.2006, 0.748], ["O", 0.2391, 0.2461, 0.1548], ["Pr", 0.1475, 0.9915, 0.7998], ["O", 0.4726, 0.5712, 0.7473], ["O", 0.4689, 0.3356, 0.6206], ["O", 0.672, 0.5202, 0.9061], ["O", 0.9786, 0.559, 0.8022], ["O", 0.1857, 0.4742, 0.2604]]}, "structure_after_r2scan": {"lattice_angstrom": [[11.518, 0.585, 0.255], [0.585, 11.445, -0.196], [0.255, -0.196, 11.848]], "sites_fractional": [["O", 0.2602, 0.2291, 0.4323], ["Er", 0.6646, 0.8663, 0.9893], ["O", 0.6605, 0.8242, 0.654], ["O", 0.1588, 0.4377, 0.6571], ["Er", 0.6451, 0.6728, 0.7744], ["O", 0.398, 0.7046, 0.2758], ["O", 0.4827, 0.2175, 0.3193], ["O", 0.876, 0.8252, 0.4211], ["O", 0.3088, 0.9574, 0.2911], ["O", 0.6912, 0.179, 0.0664], ["O", 0.5225, 0.7821, 0.9014], ["O", 0.4627, 0.2926, 0.8694], ["O", 0.9021, 0.6654, 0.191], ["Pr", 0.8734, 0.0799, 0.0167], ["Er", 0.2751, 0.8001, 0.4118], ["Er", 0.3826, 0.0681, 0.4121], ["O", 0.8343, 0.0007, 0.6077], ["Pr", 0.1412, 0.2404, 0.5928], ["O", 0.9521, 0.2561, 0.536], ["O", 0.3002, 0.8867, 0.7984], ["Pr", 0.3324, 0.6968, 0.8748], ["Er", 0.8569, 0.1766, 0.6808], ["Er", 0.0024, 0.9124, 0.5257], ["Pr", 0.5683, 0.5803, 0.0431], ["O", 0.5872, 0.504, 0.2112], ["Pr", 0.9499, 0.7288, 0.9828], ["O", 0.7564, 0.0519, 0.2978], ["O", 0.6749, 0.4489, 0.4209], ["O", 0.4125, 0.7068, 0.5153], ["O", 0.7325, 0.0035, 0.8912], ["Pr", 0.8873, 0.401, 0.887], ["Er", 0.3854, 0.9515, 0.9485], ["O", 0.4758, 0.0468, 0.8249], ["Pr", 0.051, 0.3439, 0.157], ["O", 0.2531, 0.1843, 0.7536], ["O", 0.9269, 0.7731, 0.645], ["Pr", 0.0265, 0.6458, 0.3442], ["Pr", 0.1454, 0.9752, 0.1952], ["O", 0.7128, 0.566, 0.6292], ["O", 0.4151, 0.4608, 0.4127], ["O", 0.5205, 0.9997, 0.0722], ["O", 0.0458, 0.0109, 0.3764], ["Pr", 0.3516, 0.5344, 0.6039], ["Pr", 0.682, 0.0214, 0.4916], ["O", 0.8276, 0.8911, 0.0806], ["O", 0.1436, 0.7806, 0.262], ["Pr", 0.2853, 0.2474, 0.9633], ["Er", 0.8299, 0.4183, 0.5265], ["Pr", 0.9065, 0.1674, 0.3559], ["O", 0.1481, 0.6468, 0.9788], ["O", 0.9187, 0.372, 0.3227], ["Pr", 0.4388, 0.8792, 0.6461], ["O", 0.5482, 0.9613, 0.3224], ["Er", 0.0497, 0.6239, 0.6398], ["Pr", 0.7818, 0.5042, 0.2445], ["O", 0.1102, 0.3644, 0.955], ["Er", 0.3123, 0.3469, 0.3097], ["O", 0.6934, 0.6844, 0.3746], ["Er", 0.5614, 0.3208, 0.4501], ["Er", 0.7808, 0.7082, 0.5345], ["O", 0.3035, 0.9452, 0.522], ["O", 0.4916, 0.0664, 0.5637], ["Er", 0.151, 0.5027, 0.8469], ["O", 0.815, 0.3641, 0.7046], ["Er", 0.4376, 0.1886, 0.7096], ["Pr", 0.612, 0.4011, 0.7467], ["Er", 0.8276, 0.893, 0.7609], ["Er", 0.4565, 0.8577, 0.1969], ["Er", 0.6014, 0.1478, 0.9087], ["O", 0.9337, 0.5668, 0.5062], ["O", 0.9789, 0.9067, 0.8826], ["O", 0.1265, 0.7316, 0.5016], ["O", 0.2141, 0.6397, 0.7349], ["Er", 0.6021, 0.1064, 0.2074], ["O", 0.3857, 0.5509, 0.0054], ["O", 0.875, 0.4197, 0.0792], ["Pr", 0.7682, 0.8306, 0.2584], ["O", 0.0488, 0.0586, 0.6454], ["O", 0.9291, 0.1854, 0.8544], ["O", 0.3245, 0.8233, 0.0687], ["O", 0.2249, 0.062, 0.9898], ["Er", 0.529, 0.6012, 0.3721], ["O", 1.0, 0.1455, 0.1652], ["O", 0.6223, 0.758, 0.1322], ["O", 0.7221, 0.2132, 0.4938], ["O", 0.7779, 0.7525, 0.8725], ["Pr", 0.2568, 0.6344, 0.1467], ["O", 0.6622, 0.1968, 0.7467], ["O", 0.2585, 0.2747, 0.1547], ["Pr", 0.1269, 0.0218, 0.8136], ["O", 0.4747, 0.5921, 0.7455], ["O", 0.4722, 0.349, 0.6157], ["O", 0.6893, 0.5132, 0.8896], ["O", 0.9817, 0.5669, 0.8239], ["O", 0.1692, 0.4942, 0.2651]]}, "run_times": ["r²SCAN and HSE06 on the channel's crystal in our DFT code (8 atoms): 41 s on 16 vCPUs (AMD EPYC).", "melt, quench and vibrations of the glass with PET-MAD, 6 runs (95 atoms): 761 to 2,011 s each on 4 vCPUs (AMD EPYC, Intel Xeon).", "r²SCAN relaxation of the glass in our DFT code, 6 runs (95 atoms): 134 to 705 s each on 16 vCPUs (AMD EPYC, Intel Xeon).", "levels of the glass in our DFT code, once with HSE06 and twice with dielectric-dependent PBE0, 6 runs (95 atoms): 256 to 646 s each on 16 vCPUs (AMD EPYC, Intel Xeon).", "melt and quench of the insulator on the channel with PET-MAD, 10 runs (220 atoms): 600 to 1,286 s each on 16 vCPUs (AMD EPYC, Intel Xeon).", "r²SCAN relaxation of the stack in our DFT code, 10 runs (220 atoms): 329 to 765 s each on 16 vCPUs (AMD EPYC, Intel Xeon)."]}